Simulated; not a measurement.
{"material": "amorphous Al₆₃Hf₁₆Zr₁₆Si₅ oxide", "nominal_atomic_percent": {"Al": 23.46, "Hf": 5.96, "O": 62.76, "Si": 1.86, "Zr": 5.96}, "how_its_cells_were_made": "The learned potential PET-MAD-S 1.6 cooled 6 melts of about 102 atoms (starting temperature 3000 to 3500 K) at 66 to 77 K/ps, with its pressure corrected to DFT's, to 45% of their starting temperature, and then to 300 K in a few ps. VASP, in r²SCAN+rVV10 without spin, then relaxed each glass's atoms and volume at 0 K. Springs kept the hot anions from pairing. So fast a quench leaves more disorder than a real glass has, and the composition may really crystallise or unmix.", "cell": "Number 6 of 6. One cell's values scatter about the glass's.", "atoms_in_the_cell": {"Al": 24, "Hf": 6, "O": 64, "Si": 2, "Zr": 6}, "structure": {"method": "A learned potential's quench, last relaxed in r²SCAN+rVV10 by our DFT code.", "cubic_cell_side_angstrom": 10.389, "positions_angstrom": {"Al": [[9.95, 0.08, 9.59], [10.37, 5.13, 9.01], [3.75, 8.94, 0.37], [1.18, 8.25, 1.43], [5.44, 9.44, 8.09], [0.39, 3.84, 6.09], [0.29, 0.98, 2.74], [2.64, 5.57, 0.17], [1.49, 8.41, 9.06], [5.34, 2.28, 8.28], [6.86, 5.53, 6.97], [0.05, 8.2, 4.06], [3.67, 1.55, 1.39], [4.05, 4.21, 2.97], [3.02, 8.47, 6.17], [4.69, 6.31, 5.65], [7.15, 7.67, 4.26], [6.0, 9.52, 1.68], [6.25, 3.52, 0.71], [8.19, 1.21, 0.79], [8.31, 9.26, 6.76], [8.1, 0.25, 4.71], [5.26, 9.78, 4.86], [2.41, 9.85, 3.44]], "Hf": [[4.47, 7.15, 2.89], [0.81, 4.91, 2.89], [8.68, 3.2, 3.28], [3.24, 4.76, 7.62], [5.67, 6.65, 9.9], [8.67, 7.76, 9.06]], "O": [[4.75, 3.03, 1.72], [3.72, 2.86, 8.11], [9.69, 9.53, 8.02], [0.5, 7.19, 8.18], [1.32, 4.61, 0.96], [8.4, 1.04, 9.43], [8.77, 7.39, 6.89], [10.19, 2.37, 6.79], [9.18, 4.93, 2.32], [5.81, 8.95, 3.32], [6.5, 6.6, 2.93], [5.14, 5.0, 6.87], [2.43, 9.76, 9.98], [0.18, 2.8, 2.27], [2.71, 2.11, 0.01], [0.91, 1.18, 4.5], [7.93, 4.19, 7.17], [2.35, 1.21, 6.58], [0.03, 8.8, 10.29], [6.5, 6.62, 5.6], [4.88, 0.62, 8.68], [9.62, 9.45, 5.21], [6.19, 2.24, 6.76], [7.63, 2.73, 1.51], [0.74, 6.96, 2.59], [8.95, 1.18, 3.46], [2.3, 1.06, 2.45], [0.77, 1.16, 8.89], [4.63, 9.43, 6.54], [1.75, 4.9, 9.02], [4.16, 7.89, 4.75], [2.14, 3.87, 6.11], [10.26, 5.15, 7.16], [9.36, 6.14, 10.05], [1.78, 9.02, 4.93], [2.92, 8.62, 2.16], [3.24, 6.72, 6.74], [4.61, 0.08, 1.09], [7.19, 3.4, 4.54], [4.41, 5.49, 4.11], [6.37, 0.92, 4.55], [7.17, 9.15, 5.31], [0.4, 6.85, 5.24], [6.56, 5.26, 0.77], [7.48, 7.81, 0.27], [2.17, 7.34, 0.06], [4.63, 2.91, 4.55], [4.62, 8.34, 9.19], [3.78, 0.28, 4.31], [7.0, 6.44, 8.48], [8.72, 7.68, 3.41], [2.02, 9.28, 7.55], [4.12, 5.46, 9.51], [7.47, 10.25, 1.46], [3.6, 5.61, 1.77], [0.6, 9.51, 2.72], [10.04, 0.94, 0.89], [5.12, 7.97, 1.09], [2.42, 3.72, 3.42], [7.15, 9.09, 8.1], [6.39, 2.94, 9.46], [10.15, 4.06, 4.5], [8.42, 0.74, 6.44], [9.78, 3.49, 9.37]], "Si": [[10.26, 6.73, 6.72], [6.06, 2.42, 5.14]], "Zr": [[2.73, 2.1, 4.78], [2.78, 0.94, 8.57], [8.12, 6.49, 1.69], [0.47, 0.32, 6.39], [0.76, 2.71, 0.24], [8.41, 2.45, 7.83]]}}, "density": {"method": "The volume that VASP's r²SCAN+rVV10 gave after the learned potential's quench.", "known_error": "It was 4% from the measured density (root mean square) in 45 oxide glasses and dense films.", "g_per_cm3": 4.96}, "thermal_conductivity": {"method": "Calculated by the harmonic theory of Allen and Feldman, in r²SCAN+rVV10 without spin, by our plane-wave PAW DFT code. That relaxed the cell's atoms again at its volume, to 0.003 eV/Å, and found its force constants by perturbation theory, at 500 eV and Γ. They were interpolated to 4×4×4 wavevectors, with the long-ranged forces of the Born charges. A mode's diffusivity sums its couplings to the others by the heat flux, and we gave that sum's delta function a Gaussian's standard deviation of 1.4 meV, which is four spacings of the lower half of the modes. The modes have Bose–Einstein statistics, and the structure is frozen at every temperature. Anharmonicity, the long free paths of sound waves, any electrons' heat and a film's interfaces are left out.", "known_error": "It usually reads low, and it failed its check on films. For about 55 bulk oxide glasses at room temperature, it gave a median 0.8 of the measured value, and 0.65 to 1.1 for eight in ten. About a quarter of those were measured as diffusivities, which we multiplied by our own heat capacities. For 19 oxide and nitride films the median was 0.8 too, but that range was 0.5 to 1.6, and it predicted the changes between one laboratory's films no better than assuming none. In–Zn and In–Ga–Zn oxides read 0.45 to 0.75, and no oxide of Hf or Zr could be checked. Other temperatures are nearly unchecked, and the cold values can be much lower still, as Si₃N₄'s was at 100 K.", "at_300_k_w_per_m_k": 1.12, "along_x_y_and_z_at_300_k_w_per_m_k": [1.1, 1.05, 1.22], "by_temperature_w_per_m_k": {"100 K": 0.446, "150 K": 0.689, "200 K": 0.879, "250 K": 1.02, "300 K": 1.12, "400 K": 1.25, "500 K": 1.33, "600 K": 1.38}}, "dielectric_response": {"method": "Perturbation theory in r²SCAN+rVV10 by our DFT code, on a shifted 2×2×2 mesh, with the ions' part from the harmonic modes at Γ. One soft mode can dominate that part in a cell.", "known_error": "These weren't themselves checked against measurements. In 356 oxide cells both constants were a median 2% above those of a method in VASP, whose static constant erred by about 25% against measured oxides. That one was 1.6 to 1.8 times too high for five of nine films with much La or Zr, and only 0.4 to 0.6 of the four highest measured constants, those of Nb₂O₅, SrTa₂O₆, LaLuO₃ and a bismuth borate.", "electronic_dielectric_constant": 3.48, "static_dielectric_constant": 13.8, "mean_born_charges_e": {"Al": 2.94, "Hf": 4.75, "O": -2.1, "Si": 3.35, "Zr": 4.82}}, "run_times": ["r²SCAN+rVV10 relaxation, perturbation theory with a field and Allen–Feldman sums in our DFT code (102 atoms): 338 s on 16 vCPUs (AMD EPYC)."]}